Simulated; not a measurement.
{"formula": "GdGa2", "space_group": "P6/mmm", "property": "magnetic ground state among collinear orders", "method": {"name": "r²SCAN", "program": "dft", "known_error": "On compounds whose moments are Gd's in our tests, it told rightly whether a magnet has a net moment or is an antiferromagnet in 74 of 88, and gave a net moment to 14 of the 68 antiferromagnets. Its competing phases and elements may have used one too. Put on one zero, their energies agreed within 0.13 meV per atom in nine of ten, but about one magnetic run in fifty ended in another state."}, "notes": ["The moments are spins alone, and a site's is that within a sphere whose radius is about 0.4 of its atom's shortest bond.", "r²SCAN can choose the wrong magnetic order in a metal."], "caution": "Some of these results are doubtful; see the notes after them.", "values": {"magnetic_order": "antiferromagnetic", "kind_of_order_is_decided_in_this_method": true, "net_moment_μB_per_formula_unit": 0.0, "site_moments_μB": {"Gd": [7.17, -7.17]}, "list_of_orders": [{"order": "the ground state's order (spins opposed in half of the Gd–Gd pairs at 4.19 Å and 2/3 at 7.26 Å)", "energy_meV_per_magnetic_atom": -8.3}, {"order": "spins opposed in half of the Gd–Gd pairs at 4.19 Å and 1/3 at 7.26 Å", "energy_meV_per_magnetic_atom": -5.4}, {"order": "spins opposed in 3/4 of the Gd–Gd pairs at 4.19 Å and 2/3 at 7.26 Å", "energy_meV_per_magnetic_atom": -2.3}, {"order": "spins opposed in 3/4 of the Gd–Gd pairs at 4.19 Å and 1/3 at 7.26 Å", "energy_meV_per_magnetic_atom": -2.1}, {"order": "parallel spins", "energy_meV_per_magnetic_atom": 0}]}, "structure": {"cell": {"a": 4.197, "c": 4.183}, "sites": [["Gd", "1a", 0, 0, 0], ["Ga", "2d", "1/3", "2/3", 0.5]], "relaxed_in": "r²SCAN", "starting_structure": "a measured one from the Crystallography Open Database"}, "measured": ["The measured magnetic order is antiferromagnetic, incommensurate, with k = (0.39, 0.39, 0), at 2 K, by neutron diffraction, on a powder (quoted by Hamasaki and Deguchi, Proceedings of the 23rd International Conference on Low Temperature Physics, 2003).", "A real order can be non-collinear, or repeat over a longer distance than any of the few arrangements that are calculated."], "ground_state": {"method": "r²SCAN", "program": "dft", "energy_above_hull_meV_per_atom": 0}, "notes_on_the_results": {"notes": ["By their coarse meshes of k-points, the list's energies can be several meV off.", "Learned potentials relaxed some other structures of this formula and put them higher, and DFT didn't calculate them, so one may still be lower.", "Spins are opposed in half of the Gd–Gd pairs at 4.19 Å and in 2/3 at 5.93 Å. The spins form alternating (100) layers, 3.6 Å apart.", "This is the lowest state found from six collinear starts. The list's distances and energies, per Gd, are from rougher runs with fewer k-points, on the structure relaxed from parallel spins. With the two compared states relaxed and with the full k-points, this state lies 9.4 meV per Gd below parallel spins. The list leaves out further states, from +8.8 up."]}}